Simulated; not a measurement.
{"formula": "Sc2Cu6Zn", "space_group": "P-3m1", "property": "orbital make-up of the electronic states", "method": {"name": "r²SCAN, with Löwdin's projections of the states", "program": "our DFT code", "known_error": "In our tests on 61 crystals, our DFT code and VASP agreed within 0.05 eV on a centre and 1 point on a share nine times in ten, but another choice of orbitals often changes a share by 10 to 60% of itself, and typically moves a centre by 0.1 eV, or by 0.3 for an early metal's d and 0.7 for a metal's p."}, "notes": ["Our DFT code projects the states on free atoms' orbitals, made orthogonal by Löwdin's method, and our own script averages over energy, so counts and shares are approximate.", "A shell's centre is the mean energy of the middle 80% of its filled states, over all its element's atoms, and its marks are the means around their 10% and 90% points. Its count includes its share of the bonds, so a formally empty shell has one too.", "In our tests against measurement (in arXiv:1505.05245 and arXiv:2007.11150), r²SCAN put the d states of Zn and Cd 1.6 to 3.2 eV too high.", "Energies are from the Fermi level, and states are counted down to −12 eV, or −17 for Sc 3d and Zn 3d. A shell may have gaps between its marks, so its centre is a mean and needn't be a level. Weight in a distant band can pull a mark far out, and the centre too.", "Densities of states are of both spins, and are converged to about 5%, except beside narrow peaks and in dips. Those at the Fermi level are averaged over about 0.1 eV, so beside a steep edge they take in its tail.", "The d shell of Sc is wide enough to take in part of the neighbours' states, so its weight in the filled states and at the Fermi level can be too high."], "caution": "Some of these results are doubtful; see the notes after them.", "structure": {"cell": {"a": 5.168, "c": 5.568}, "sites": [["Sc", "2d", "1/3", "2/3", 0.1458], ["Cu", "6i", 0.1766, 0.8234, 0.6651], ["Zn", "1a", 0, 0, 0]], "relaxed_in": "r²SCAN", "starting_structure": "a calculated one from the Alexandria database"}, "values": {"filled_shells": {"Sc 3d": {"electrons_per_atom": 1.9, "centre_eV": -2.08, "lower_mark_eV": -5.1, "upper_mark_eV": -0.2}, "Cu 3d": {"electrons_per_atom": 9.7, "centre_eV": -3.23, "lower_mark_eV": -4.3, "upper_mark_eV": -2.2}, "Zn 3d": {"electrons_per_atom": 9.9, "centre_eV": -7.39, "lower_mark_eV": -7.5, "upper_mark_eV": -7.0}}, "states_at_the_fermi_level_per_eV_per_atom": 0.49, "mean_states_per_eV_per_atom_in_ranges_from_the_fermi_level": {"−1.5 to 0 eV": 0.44, "−0.3 to 0 eV": 0.6, "0 to 0.3 eV": 0.44, "0 to 1.5 eV": 0.6}, "shares_at_the_fermi_level_percent": {"Sc 3d": 44, "Cu 3d": 15, "the rest": 41}, "states_at_the_fermi_level_per_eV_per_atom_of_its_element": {"Sc 3d": 0.96, "Cu 3d": 0.11, "Zn 3d": 0.012}}, "ground_state": {"method": "r²SCAN", "program": "our DFT code", "energy_above_hull_meV_per_atom": 69, "magnetic_order": "none"}, "notes_on_the_results": {"notes": ["Within 1.5 eV of the Fermi level the density of states, per eV and atom and averaged over about 0.1 eV, is highest (0.77) at +0.75 eV. Within 1.5 eV of the Fermi level it is lowest (0.30) at −1.10 eV.", "The rest of the states lies in shells that aren't named, such as most elements' outer s, or in no orbital, as between the atoms. At the Fermi level it is so large that the named shells are a poor description. Most metals' empty p shells aren't projected on, so their neighbours' counts and shares take in part of that weight."]}, "run_times": {"this_property": ["Our DFT code, r²SCAN single point with density of states (9 atoms, 448 k-points, 2,700-point k-mesh for the density of states): 24 s on 16 vCPUs (Intel Xeon)."]}}